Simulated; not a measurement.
{"formula": "MgHf2Al3", "space_group": "P6_3/mmc", "property": "magnetic ground state among collinear orders", "method": {"name": "r²SCAN", "program": "dft", "known_error": "On metals with no moment on V to Ni or in an f shell in our tests, it told rightly whether a magnet has a net moment or is an antiferromagnet in 4 of 7, gave moments to 7 of 18 that have no magnetic order, and made weak magnets' moments several times too large. Its competing phases and elements may have used any of our builds. Put on one zero, their energies agreed within 0.13 meV per atom in nine of ten, but about one magnetic run in fifty ended in another state."}, "notes": ["The moments are spins alone, and a site's is that within a sphere whose radius is about 0.4 of its atom's shortest bond.", "The values with spin–orbit coupling rest on a further run, with no atom moved and the spins started along c. All the others leave it out."], "caution": "Some of these results are doubtful; see the notes after them.", "structure": {"cell": {"a": 5.358, "c": 8.667}, "sites": [["Mg", "2a", 0, 0, 0], ["Hf", "4f", "1/3", "2/3", 0.0652], ["Al", "6h", 0.8271, 0.6542, 0.25]], "relaxed_in": "r²SCAN", "starting_structure": "a calculated one from the Alexandria database"}, "values": {"magnetic_order": "ferromagnetic", "kind_of_order_is_decided_in_this_method": false, "net_moment_μB_per_formula_unit": 0.59, "magnetisation_T": 0.064, "site_moments_μB": {"Hf": 0.2}, "spin_polarisation_at_fermi_level_percent": -20, "with_spin_orbit": {"sizes_of_spin_moments_μB": {"Hf": 0.14}, "net_spin_moment_μB_per_formula_unit": 0.38}, "without_it_on_the_same_k_points": {"sizes_of_spin_moments_μB": {"Hf": 0.15}, "net_spin_moment_μB_per_formula_unit": 0.43}, "list_of_orders": [{"order": "parallel spins", "energy_meV_per_magnetic_atom": 0}, {"order": "no moments", "energy_meV_per_magnetic_atom": 3.5}]}, "ground_state": {"method": "r²SCAN", "program": "dft", "energy_above_hull_meV_per_atom": 67}, "notes_on_the_results": {"notes": ["By their coarse meshes of k-points, the list's energies can be several meV off.", "The polarisation is averaged over about 0.1 eV, and is negative since it favours the minority spin.", "The magnetic order is undecided, since the lowest states are too close to rank with confidence. One of them has no moments, and the values are for another. DFT often gives a metal weak moments that the real one lacks, so this one's may not be real.", "This is the lowest state found from ten collinear starts. The list's distances and energies, per Hf, are from rougher runs with fewer k-points, on the structure relaxed from parallel spins. With the two compared states relaxed and with the full k-points, the best other state lies 2.6 meV per Hf higher.", "Its states at the Fermi level have no value with spin–orbit coupling, since the ground state and the further runs with it and without it don't all have the same net moment, which may or may not be the coupling's doing."]}}